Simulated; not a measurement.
{"series": "A film of polar (Pca2₁) Hf₀.₅Zr₀.₅O₂ (001), 8 cation planes thick, at the polar bulk's lattice, between RuAl(110) electrodes", "what_changes": "the amount of O at the top face", "about": "These values are gathered from the members' own records, and the series may have further members that aren't given here. A pair of members is compared in the methods that have both. The methods disagree on it if two put it in opposite orders, each by more than any stated margin, and it's otherwise too close to tell if one is within that margin. Signs are counted likewise. A percentage is null where the mean size is within the margin. Agreement between methods doesn't show that they're right.", "quantities": [{"quantity": "the electron barrier at the top electrode, with the polarisation pointing towards it, with HSE06's band edges, in eV", "methods_and_checks": ["Each is a shorted, periodic stack at 0 K, relaxed in r²SCAN+rVV10 in VASP from one domain, with interfaces that the learned potential PET-MAD proposed. The other methods are single points on that structure. The electrodes are strained onto the film, by amounts and in cells that can differ between members. An alloy is one ordered arrangement. A stack with an electrode of pure Fe, Co or Ni has collinear spin, and any other has no spin, even if it's magnetic. A barrier is the distance from the Fermi level to the film's band edge, extrapolated to its outermost cations along the straight line of the electrostatic potential at its middle's atoms, whose slope is the field. In a polar (001) fluorite that line is fitted with a tail from each face, which falls to 31% a plane, so its field is the one that the middle would have without the faces' distortions. The values with HSE06's edges are r²SCAN+rVV10's, moved by HSE06's shift of the edge in the film's bulk, so for one bulk their changes are r²SCAN+rVV10's own. These ideal interfaces miss our marks against measured ones, which are rough, oxidised and full of defects. Our 52 barriers with HSE06's edges are a mean of 0.6 eV (28%) off, counting three that we couldn't calculate as wholly wrong, and their changes between electrodes 0.47 eV (94%), with 71% of signs right. In GaN the Fermi level always came out too near the valence band, by up to 1.2 eV. In our own tests, HSE06 in the whole stack differed from its edges alone by a mean of 0.15 eV, and by up to 0.7 (25%). An electrode twice as thick moved two stacks' barriers by up to 0.07 eV (3%), and Quantum ESPRESSO matched VASP's PBEsol barriers to a mean of 0.01 eV (under 1%). Faces of nearly the same energy can have very different barriers, and the search can miss a lower one. Between HfO₂, Hf₀.₅Zr₀.₅O₂ and ZrO₂ on one electrode, beyond the usual shift between those films, 30% of the barriers differed by over 0.25 eV (14% of their mean), and the worst by 2.5 eV, which can reverse the change on switching. So such a difference may come from the face that was found, and not from the film or electrode."], "members": [{"member": "1 O removed for each outermost cation", "note": "The film is reconstructed at the face that the polarisation points towards, which can move a barrier by several tenths of an eV. It has doubts on a band edge that may pin a lower method.", "HSE06's edges on r²SCAN+rVV10's line-up": 0.77}, {"member": "1/2 O removed for each outermost cation", "note": "The film is reconstructed at the face that the polarisation points towards, which can move a barrier by several tenths of an eV.", "HSE06's edges on r²SCAN+rVV10's line-up": 2.06}, {"member": "no change", "note": "The film is reconstructed at the face that the polarisation points towards, which can move a barrier by several tenths of an eV.", "HSE06's edges on r²SCAN+rVV10's line-up": 2.1}, {"member": "1/2 O added for each outermost cation", "note": "The film is reconstructed at the face that the polarisation points towards, which can move a barrier by several tenths of an eV. It has doubts on the k-mesh.", "HSE06's edges on r²SCAN+rVV10's line-up": 2.06}, {"member": "1 O added for each outermost cation", "note": "The film is reconstructed at the face that the polarisation points towards, which can move a barrier by several tenths of an eV. It has doubts on a distorted electrode.", "HSE06's edges on r²SCAN+rVV10's line-up": 1.95}]}, {"quantity": "the electron barrier at the top electrode, with the polarisation pointing towards it, in eV", "methods_and_checks": ["Each is a shorted, periodic stack at 0 K, relaxed in r²SCAN+rVV10 in VASP from one domain, with interfaces that the learned potential PET-MAD proposed. The other methods are single points on that structure. The electrodes are strained onto the film, by amounts and in cells that can differ between members. An alloy is one ordered arrangement. A stack with an electrode of pure Fe, Co or Ni has collinear spin, and any other has no spin, even if it's magnetic. A barrier is the distance from the Fermi level to the film's band edge, extrapolated to its outermost cations along the straight line of the electrostatic potential at its middle's atoms, whose slope is the field. In a polar (001) fluorite that line is fitted with a tail from each face, which falls to 31% a plane, so its field is the one that the middle would have without the faces' distortions. These ideal interfaces miss our marks against measured ones, which are rough, oxidised and full of defects. Our 52 barriers with HSE06's edges are a mean of 0.6 eV (28%) off, counting three that we couldn't calculate as wholly wrong, and their changes between electrodes 0.47 eV (94%), with 71% of signs right. In GaN the Fermi level always came out too near the valence band, by up to 1.2 eV. In our own tests, HSE06 in the whole stack differed from its edges alone by a mean of 0.15 eV, and by up to 0.7 (25%). An electrode twice as thick moved two stacks' barriers by up to 0.07 eV (3%), and Quantum ESPRESSO matched VASP's PBEsol barriers to a mean of 0.01 eV (under 1%). Faces of nearly the same energy can have very different barriers, and the search can miss a lower one. Between HfO₂, Hf₀.₅Zr₀.₅O₂ and ZrO₂ on one electrode, beyond the usual shift between those films, 30% of the barriers differed by over 0.25 eV (14% of their mean), and the worst by 2.5 eV, which can reverse the change on switching. So such a difference may come from the face that was found, and not from the film or electrode."], "members": [{"member": "1 O removed for each outermost cation", "note": "The film is reconstructed at the face that the polarisation points towards, which can move a barrier by several tenths of an eV. It has doubts on a band edge that may pin a lower method.", "r²SCAN+rVV10": 0.34, "PBEsol": 0.27, "LDA": 0.25, "RPBE": 0.29, "TASK": 0.47}, {"member": "1/2 O removed for each outermost cation", "note": "The film is reconstructed at the face that the polarisation points towards, which can move a barrier by several tenths of an eV.", "r²SCAN+rVV10": 1.63, "PBEsol": 1.4, "LDA": 1.33, "RPBE": 1.46, "TASK": 1.99}, {"member": "no change", "note": "The film is reconstructed at the face that the polarisation points towards, which can move a barrier by several tenths of an eV.", "r²SCAN+rVV10": 1.68, "PBEsol": 1.44, "LDA": 1.38, "RPBE": 1.51, "TASK": 2.03}, {"member": "1/2 O added for each outermost cation", "note": "The film is reconstructed at the face that the polarisation points towards, which can move a barrier by several tenths of an eV. It has doubts on the k-mesh.", "r²SCAN+rVV10": 1.64, "PBEsol": 1.43, "LDA": 1.38, "RPBE": 1.49, "TASK": 1.96}, {"member": "1 O added for each outermost cation", "note": "The film is reconstructed at the face that the polarisation points towards, which can move a barrier by several tenths of an eV. It has doubts on a distorted electrode.", "r²SCAN+rVV10": 1.53, "PBEsol": 1.33, "LDA": 1.28, "RPBE": 1.38, "TASK": 1.84}], "agreement": {"margin": 0.05, "all methods": {"on_each_member's_sign": {"agree": 5, "disagree": 0}, "on_each_pair's_order": {"agree": 6, "disagree": 0, "too_close_to_tell": 4}}, "PBEsol against r²SCAN+rVV10": {"on_each_member's_sign": {"agree": 5, "disagree": 0}, "on_each_pair's_order": {"agree": 7, "disagree": 0, "too_close_to_tell": 3}, "mean_difference": -0.19, "mean_absolute_difference_as_percent_of_the_mean_size": 13.9, "mean_absolute_difference_in_changes_between_members_as_percent_of_their_mean_size": 13.3}, "LDA against r²SCAN+rVV10": {"on_each_member's_sign": {"agree": 5, "disagree": 0}, "on_each_pair's_order": {"agree": 6, "disagree": 0, "too_close_to_tell": 4}, "mean_difference": -0.24, "mean_absolute_difference_as_percent_of_the_mean_size": 17.6, "mean_absolute_difference_in_changes_between_members_as_percent_of_their_mean_size": 16.8}, "RPBE against r²SCAN+rVV10": {"on_each_member's_sign": {"agree": 5, "disagree": 0}, "on_each_pair's_order": {"agree": 7, "disagree": 0, "too_close_to_tell": 3}, "mean_difference": -0.138, "mean_absolute_difference_as_percent_of_the_mean_size": 10.1, "mean_absolute_difference_in_changes_between_members_as_percent_of_their_mean_size": 9.3}, "TASK against r²SCAN+rVV10": {"on_each_member's_sign": {"agree": 5, "disagree": 0}, "on_each_pair's_order": {"agree": 7, "disagree": 0, "too_close_to_tell": 3}, "mean_difference": 0.294, "mean_absolute_difference_as_percent_of_the_mean_size": 21.6, "mean_absolute_difference_in_changes_between_members_as_percent_of_their_mean_size": 17.9}}}, {"quantity": "the electron barrier at the top electrode, with the polarisation pointing away from it, with HSE06's band edges, in eV", "methods_and_checks": ["Each is a shorted, periodic stack at 0 K, relaxed in r²SCAN+rVV10 in VASP from one domain, with interfaces that the learned potential PET-MAD proposed. The other methods are single points on that structure. The electrodes are strained onto the film, by amounts and in cells that can differ between members. An alloy is one ordered arrangement. A stack with an electrode of pure Fe, Co or Ni has collinear spin, and any other has no spin, even if it's magnetic. A barrier is the distance from the Fermi level to the film's band edge, extrapolated to its outermost cations along the straight line of the electrostatic potential at its middle's atoms, whose slope is the field. In a polar (001) fluorite that line is fitted with a tail from each face, which falls to 31% a plane, so its field is the one that the middle would have without the faces' distortions. The values with HSE06's edges are r²SCAN+rVV10's, moved by HSE06's shift of the edge in the film's bulk, so for one bulk their changes are r²SCAN+rVV10's own. These ideal interfaces miss our marks against measured ones, which are rough, oxidised and full of defects. Our 52 barriers with HSE06's edges are a mean of 0.6 eV (28%) off, counting three that we couldn't calculate as wholly wrong, and their changes between electrodes 0.47 eV (94%), with 71% of signs right. In GaN the Fermi level always came out too near the valence band, by up to 1.2 eV. In our own tests, HSE06 in the whole stack differed from its edges alone by a mean of 0.15 eV, and by up to 0.7 (25%). An electrode twice as thick moved two stacks' barriers by up to 0.07 eV (3%), and Quantum ESPRESSO matched VASP's PBEsol barriers to a mean of 0.01 eV (under 1%). Faces of nearly the same energy can have very different barriers, and the search can miss a lower one. Between HfO₂, Hf₀.₅Zr₀.₅O₂ and ZrO₂ on one electrode, beyond the usual shift between those films, 30% of the barriers differed by over 0.25 eV (14% of their mean), and the worst by 2.5 eV, which can reverse the change on switching. So such a difference may come from the face that was found, and not from the film or electrode."], "members": [{"member": "1 O removed for each outermost cation", "note": "The film is reconstructed at the face that the polarisation points towards, which can move a barrier by several tenths of an eV. It has doubts on a band edge that may pin a lower method.", "HSE06's edges on r²SCAN+rVV10's line-up": 1.92}, {"member": "1/2 O removed for each outermost cation", "note": "The film is reconstructed at the face that the polarisation points towards, which can move a barrier by several tenths of an eV.", "HSE06's edges on r²SCAN+rVV10's line-up": 1.85}, {"member": "no change", "note": "The film is reconstructed at the face that the polarisation points towards, which can move a barrier by several tenths of an eV.", "HSE06's edges on r²SCAN+rVV10's line-up": 2.06}, {"member": "1/2 O added for each outermost cation", "note": "The film is reconstructed at the face that the polarisation points towards, which can move a barrier by several tenths of an eV. It has doubts on the k-mesh.", "HSE06's edges on r²SCAN+rVV10's line-up": 2.08}, {"member": "1 O added for each outermost cation", "note": "The film is reconstructed at the face that the polarisation points towards, which can move a barrier by several tenths of an eV. It has doubts on a distorted electrode.", "HSE06's edges on r²SCAN+rVV10's line-up": 2.11}]}, {"quantity": "the electron barrier at the top electrode, with the polarisation pointing away from it, in eV", "methods_and_checks": ["Each is a shorted, periodic stack at 0 K, relaxed in r²SCAN+rVV10 in VASP from one domain, with interfaces that the learned potential PET-MAD proposed. The other methods are single points on that structure. The electrodes are strained onto the film, by amounts and in cells that can differ between members. An alloy is one ordered arrangement. A stack with an electrode of pure Fe, Co or Ni has collinear spin, and any other has no spin, even if it's magnetic. A barrier is the distance from the Fermi level to the film's band edge, extrapolated to its outermost cations along the straight line of the electrostatic potential at its middle's atoms, whose slope is the field. In a polar (001) fluorite that line is fitted with a tail from each face, which falls to 31% a plane, so its field is the one that the middle would have without the faces' distortions. These ideal interfaces miss our marks against measured ones, which are rough, oxidised and full of defects. Our 52 barriers with HSE06's edges are a mean of 0.6 eV (28%) off, counting three that we couldn't calculate as wholly wrong, and their changes between electrodes 0.47 eV (94%), with 71% of signs right. In GaN the Fermi level always came out too near the valence band, by up to 1.2 eV. In our own tests, HSE06 in the whole stack differed from its edges alone by a mean of 0.15 eV, and by up to 0.7 (25%). An electrode twice as thick moved two stacks' barriers by up to 0.07 eV (3%), and Quantum ESPRESSO matched VASP's PBEsol barriers to a mean of 0.01 eV (under 1%). Faces of nearly the same energy can have very different barriers, and the search can miss a lower one. Between HfO₂, Hf₀.₅Zr₀.₅O₂ and ZrO₂ on one electrode, beyond the usual shift between those films, 30% of the barriers differed by over 0.25 eV (14% of their mean), and the worst by 2.5 eV, which can reverse the change on switching. So such a difference may come from the face that was found, and not from the film or electrode."], "members": [{"member": "1 O removed for each outermost cation", "note": "The film is reconstructed at the face that the polarisation points towards, which can move a barrier by several tenths of an eV. It has doubts on a band edge that may pin a lower method.", "r²SCAN+rVV10": 1.5, "PBEsol": 1.25, "LDA": 1.18, "RPBE": 1.32, "TASK": 1.85}, {"member": "1/2 O removed for each outermost cation", "note": "The film is reconstructed at the face that the polarisation points towards, which can move a barrier by several tenths of an eV.", "r²SCAN+rVV10": 1.42, "PBEsol": 1.18, "LDA": 1.12, "RPBE": 1.24, "TASK": 1.76}, {"member": "no change", "note": "The film is reconstructed at the face that the polarisation points towards, which can move a barrier by several tenths of an eV.", "r²SCAN+rVV10": 1.64, "PBEsol": 1.39, "LDA": 1.33, "RPBE": 1.45, "TASK": 1.99}, {"member": "1/2 O added for each outermost cation", "note": "The film is reconstructed at the face that the polarisation points towards, which can move a barrier by several tenths of an eV. It has doubts on the k-mesh.", "r²SCAN+rVV10": 1.66, "PBEsol": 1.4, "LDA": 1.34, "RPBE": 1.46, "TASK": 2.03}, {"member": "1 O added for each outermost cation", "note": "The film is reconstructed at the face that the polarisation points towards, which can move a barrier by several tenths of an eV. It has doubts on a distorted electrode.", "r²SCAN+rVV10": 1.69, "PBEsol": 1.43, "LDA": 1.38, "RPBE": 1.5, "TASK": 2.09}], "agreement": {"margin": 0.05, "all methods": {"on_each_member's_sign": {"agree": 5, "disagree": 0}, "on_each_pair's_order": {"agree": 7, "disagree": 0, "too_close_to_tell": 3}}, "PBEsol against r²SCAN+rVV10": {"on_each_member's_sign": {"agree": 5, "disagree": 0}, "on_each_pair's_order": {"agree": 7, "disagree": 0, "too_close_to_tell": 3}, "mean_difference": -0.252, "mean_absolute_difference_as_percent_of_the_mean_size": 15.9, "mean_absolute_difference_in_changes_between_members_as_percent_of_their_mean_size": 7.1}, "LDA against r²SCAN+rVV10": {"on_each_member's_sign": {"agree": 5, "disagree": 0}, "on_each_pair's_order": {"agree": 7, "disagree": 0, "too_close_to_tell": 3}, "mean_difference": -0.312, "mean_absolute_difference_as_percent_of_the_mean_size": 19.7, "mean_absolute_difference_in_changes_between_members_as_percent_of_their_mean_size": 7.1}, "RPBE against r²SCAN+rVV10": {"on_each_member's_sign": {"agree": 5, "disagree": 0}, "on_each_pair's_order": {"agree": 7, "disagree": 0, "too_close_to_tell": 3}, "mean_difference": -0.188, "mean_absolute_difference_as_percent_of_the_mean_size": 11.9, "mean_absolute_difference_in_changes_between_members_as_percent_of_their_mean_size": 7.1}, "TASK against r²SCAN+rVV10": {"on_each_member's_sign": {"agree": 5, "disagree": 0}, "on_each_pair's_order": {"agree": 7, "disagree": 0, "too_close_to_tell": 3}, "mean_difference": 0.362, "mean_absolute_difference_as_percent_of_the_mean_size": 22.9, "mean_absolute_difference_in_changes_between_members_as_percent_of_their_mean_size": 20.0}}}, {"quantity": "the upward polarisation in the film's middle, as a share of the bulk's at the same strain, after relaxing from the upward state", "methods_and_checks": ["Each is a shorted, periodic stack at 0 K, relaxed in r²SCAN+rVV10 in VASP from one domain, with interfaces that the learned potential PET-MAD proposed. The other methods are single points on that structure. The electrodes are strained onto the film, by amounts and in cells that can differ between members. An alloy is one ordered arrangement. A stack with an electrode of pure Fe, Co or Ni has collinear spin, and any other has no spin, even if it's magnetic. The barriers' changes on switching also miss our mark. Eight are a mean of 0.7 eV (130%) from measured ones, which is worse than guessing no change. SrRuO₃'s screening length on BaTiO₃ is 2.1 and 3.4 times two measured ones. An electrode twice as thick moved two stacks' changes by 0.05 eV (14 and 10%). Faces of nearly the same energy can have very different barriers, and the search can miss a lower one. Between HfO₂, Hf₀.₅Zr₀.₅O₂ and ZrO₂ on one electrode, beyond the usual shift between those films, 30% of the barriers differed by over 0.25 eV (14% of their mean), and the worst by 2.5 eV, which can reverse the change on switching. So such a difference may come from the face that was found, and not from the film or electrode."], "members": [{"member": "1 O removed for each outermost cation", "note": "The film is reconstructed at the face that the polarisation points towards, which can move a barrier by several tenths of an eV. It has doubts on a band edge that may pin a lower method.", "r²SCAN+rVV10": 0.78}, {"member": "1/2 O removed for each outermost cation", "note": "The film is reconstructed at the face that the polarisation points towards, which can move a barrier by several tenths of an eV.", "r²SCAN+rVV10": 1.0}, {"member": "no change", "note": "The film is reconstructed at the face that the polarisation points towards, which can move a barrier by several tenths of an eV.", "r²SCAN+rVV10": 1.0}, {"member": "1/2 O added for each outermost cation", "note": "The film is reconstructed at the face that the polarisation points towards, which can move a barrier by several tenths of an eV. It has doubts on the k-mesh.", "r²SCAN+rVV10": 1.0}, {"member": "1 O added for each outermost cation", "note": "The film is reconstructed at the face that the polarisation points towards, which can move a barrier by several tenths of an eV. It has doubts on a distorted electrode.", "r²SCAN+rVV10": 0.98}]}, {"quantity": "the downward polarisation in the film's middle, as a share of the bulk's at the same strain, after relaxing from the downward state", "methods_and_checks": ["Each is a shorted, periodic stack at 0 K, relaxed in r²SCAN+rVV10 in VASP from one domain, with interfaces that the learned potential PET-MAD proposed. The other methods are single points on that structure. The electrodes are strained onto the film, by amounts and in cells that can differ between members. An alloy is one ordered arrangement. A stack with an electrode of pure Fe, Co or Ni has collinear spin, and any other has no spin, even if it's magnetic. The barriers' changes on switching also miss our mark. Eight are a mean of 0.7 eV (130%) from measured ones, which is worse than guessing no change. SrRuO₃'s screening length on BaTiO₃ is 2.1 and 3.4 times two measured ones. An electrode twice as thick moved two stacks' changes by 0.05 eV (14 and 10%). Faces of nearly the same energy can have very different barriers, and the search can miss a lower one. Between HfO₂, Hf₀.₅Zr₀.₅O₂ and ZrO₂ on one electrode, beyond the usual shift between those films, 30% of the barriers differed by over 0.25 eV (14% of their mean), and the worst by 2.5 eV, which can reverse the change on switching. So such a difference may come from the face that was found, and not from the film or electrode."], "members": [{"member": "1 O removed for each outermost cation", "note": "The film is reconstructed at the face that the polarisation points towards, which can move a barrier by several tenths of an eV. It has doubts on a band edge that may pin a lower method.", "r²SCAN+rVV10": 1.03}, {"member": "1/2 O removed for each outermost cation", "note": "The film is reconstructed at the face that the polarisation points towards, which can move a barrier by several tenths of an eV.", "r²SCAN+rVV10": 1.06}, {"member": "1/2 O added for each outermost cation", "note": "The film is reconstructed at the face that the polarisation points towards, which can move a barrier by several tenths of an eV. It has doubts on the k-mesh.", "r²SCAN+rVV10": 1.0}, {"member": "1 O added for each outermost cation", "note": "The film is reconstructed at the face that the polarisation points towards, which can move a barrier by several tenths of an eV. It has doubts on a distorted electrode.", "r²SCAN+rVV10": 1.0}]}, {"quantity": "the top electrode's electron barrier with the polarisation pointing away from it, less that with it pointing towards it, in eV", "methods_and_checks": ["Each is a shorted, periodic stack at 0 K, relaxed in r²SCAN+rVV10 in VASP from one domain, with interfaces that the learned potential PET-MAD proposed. The other methods are single points on that structure. The electrodes are strained onto the film, by amounts and in cells that can differ between members. An alloy is one ordered arrangement. A stack with an electrode of pure Fe, Co or Ni has collinear spin, and any other has no spin, even if it's magnetic. A barrier is the distance from the Fermi level to the film's band edge, extrapolated to its outermost cations along the straight line of the electrostatic potential at its middle's atoms, whose slope is the field. In a polar (001) fluorite that line is fitted with a tail from each face, which falls to 31% a plane, so its field is the one that the middle would have without the faces' distortions. A cubic electrode on a perovskite starts from one registry in both polarities, and otherwise each polarity has its own lowest interfaces. A change in their bonding can outweigh the imperfect screening, and reverse the sign. The barriers' changes on switching also miss our mark. Eight are a mean of 0.7 eV (130%) from measured ones, which is worse than guessing no change. SrRuO₃'s screening length on BaTiO₃ is 2.1 and 3.4 times two measured ones. An electrode twice as thick moved two stacks' changes by 0.05 eV (14 and 10%). Faces of nearly the same energy can have very different barriers, and the search can miss a lower one. Between HfO₂, Hf₀.₅Zr₀.₅O₂ and ZrO₂ on one electrode, beyond the usual shift between those films, 30% of the barriers differed by over 0.25 eV (14% of their mean), and the worst by 2.5 eV, which can reverse the change on switching. So such a difference may come from the face that was found, and not from the film or electrode."], "members": [{"member": "1 O removed for each outermost cation", "note": "The film is reconstructed at the face that the polarisation points towards, which can move a barrier by several tenths of an eV. It has doubts on a band edge that may pin a lower method.", "r²SCAN+rVV10": 1.16, "PBEsol": 0.98, "LDA": 0.93, "RPBE": 1.03, "TASK": 1.38}, {"member": "1/2 O removed for each outermost cation", "note": "The film is reconstructed at the face that the polarisation points towards, which can move a barrier by several tenths of an eV.", "r²SCAN+rVV10": -0.21, "PBEsol": -0.21, "LDA": -0.21, "RPBE": -0.22, "TASK": -0.22}, {"member": "no change", "note": "The film is reconstructed at the face that the polarisation points towards, which can move a barrier by several tenths of an eV.", "r²SCAN+rVV10": -0.04, "PBEsol": -0.05, "LDA": -0.05, "RPBE": -0.06, "TASK": -0.04}, {"member": "1/2 O added for each outermost cation", "note": "The film is reconstructed at the face that the polarisation points towards, which can move a barrier by several tenths of an eV. It has doubts on the k-mesh.", "r²SCAN+rVV10": 0.02, "PBEsol": -0.03, "LDA": -0.03, "RPBE": -0.03, "TASK": 0.07}, {"member": "1 O added for each outermost cation", "note": "The film is reconstructed at the face that the polarisation points towards, which can move a barrier by several tenths of an eV. It has doubts on a distorted electrode.", "r²SCAN+rVV10": 0.16, "PBEsol": 0.1, "LDA": 0.1, "RPBE": 0.11, "TASK": 0.25}], "agreement": {"margin": 0.05, "all methods": {"on_each_member's_sign": {"agree": 3, "disagree": 0, "too_close_to_tell": 2}, "on_each_pair's_order": {"agree": 9, "disagree": 0, "too_close_to_tell": 1}}, "PBEsol against r²SCAN+rVV10": {"on_each_member's_sign": {"agree": 3, "disagree": 0, "too_close_to_tell": 2}, "on_each_pair's_order": {"agree": 9, "disagree": 0, "too_close_to_tell": 1}, "mean_difference": -0.06, "mean_absolute_difference_as_percent_of_the_mean_size": 18.9, "mean_absolute_difference_in_changes_between_members_as_percent_of_their_mean_size": 13.9}, "LDA against r²SCAN+rVV10": {"on_each_member's_sign": {"agree": 3, "disagree": 0, "too_close_to_tell": 2}, "on_each_pair's_order": {"agree": 9, "disagree": 0, "too_close_to_tell": 1}, "mean_difference": -0.07, "mean_absolute_difference_as_percent_of_the_mean_size": 22.0, "mean_absolute_difference_in_changes_between_members_as_percent_of_their_mean_size": 17.3}, "RPBE against r²SCAN+rVV10": {"on_each_member's_sign": {"agree": 3, "disagree": 0, "too_close_to_tell": 2}, "on_each_pair's_order": {"agree": 9, "disagree": 0, "too_close_to_tell": 1}, "mean_difference": -0.052, "mean_absolute_difference_as_percent_of_the_mean_size": 16.4, "mean_absolute_difference_in_changes_between_members_as_percent_of_their_mean_size": 9.2}, "TASK against r²SCAN+rVV10": {"on_each_member's_sign": {"agree": 3, "disagree": 0, "too_close_to_tell": 2}, "on_each_pair's_order": {"agree": 10, "disagree": 0}, "mean_difference": 0.07, "mean_absolute_difference_as_percent_of_the_mean_size": 23.3, "mean_absolute_difference_in_changes_between_members_as_percent_of_their_mean_size": 18.7}}}, {"quantity": "the top electrode's effective screening length, in Å", "methods_and_checks": ["Each is a shorted, periodic stack at 0 K, relaxed in r²SCAN+rVV10 in VASP from one domain, with interfaces that the learned potential PET-MAD proposed. The other methods are single points on that structure. The electrodes are strained onto the film, by amounts and in cells that can differ between members. An alloy is one ordered arrangement. A stack with an electrode of pure Fe, Co or Ni has collinear spin, and any other has no spin, even if it's magnetic. A barrier is the distance from the Fermi level to the film's band edge, extrapolated to its outermost cations along the straight line of the electrostatic potential at its middle's atoms, whose slope is the field. In a polar (001) fluorite that line is fitted with a tail from each face, which falls to 31% a plane, so its field is the one that the middle would have without the faces' distortions. The effective screening length is ε₀ times the barrier's change on switching, over the displacement field's. A cubic electrode on a perovskite starts from one registry in both polarities, and otherwise each polarity has its own lowest interfaces. A change in their bonding can outweigh the imperfect screening, and reverse the sign. The barriers' changes on switching also miss our mark. Eight are a mean of 0.7 eV (130%) from measured ones, which is worse than guessing no change. SrRuO₃'s screening length on BaTiO₃ is 2.1 and 3.4 times two measured ones. An electrode twice as thick moved two stacks' changes by 0.05 eV (14 and 10%). Faces of nearly the same energy can have very different barriers, and the search can miss a lower one. Between HfO₂, Hf₀.₅Zr₀.₅O₂ and ZrO₂ on one electrode, beyond the usual shift between those films, 30% of the barriers differed by over 0.25 eV (14% of their mean), and the worst by 2.5 eV, which can reverse the change on switching. So such a difference may come from the face that was found, and not from the film or electrode."], "members": [{"member": "1 O removed for each outermost cation", "note": "The film is reconstructed at the face that the polarisation points towards, which can move a barrier by several tenths of an eV. It has doubts on a band edge that may pin a lower method.", "r²SCAN+rVV10": 0.105}, {"member": "1/2 O removed for each outermost cation", "note": "The film is reconstructed at the face that the polarisation points towards, which can move a barrier by several tenths of an eV.", "r²SCAN+rVV10": -0.016}, {"member": "no change", "note": "The film is reconstructed at the face that the polarisation points towards, which can move a barrier by several tenths of an eV.", "r²SCAN+rVV10": -0.003}, {"member": "1/2 O added for each outermost cation", "note": "The film is reconstructed at the face that the polarisation points towards, which can move a barrier by several tenths of an eV. It has doubts on the k-mesh.", "r²SCAN+rVV10": 0.001}, {"member": "1 O added for each outermost cation", "note": "The film is reconstructed at the face that the polarisation points towards, which can move a barrier by several tenths of an eV. It has doubts on a distorted electrode.", "r²SCAN+rVV10": 0.013}]}, {"quantity": "the built-in voltage, as the top's electron barrier less the bottom's at no displacement field, in V", "methods_and_checks": ["Each is a shorted, periodic stack at 0 K, relaxed in r²SCAN+rVV10 in VASP from one domain, with interfaces that the learned potential PET-MAD proposed. The other methods are single points on that structure. The electrodes are strained onto the film, by amounts and in cells that can differ between members. An alloy is one ordered arrangement. A stack with an electrode of pure Fe, Co or Ni has collinear spin, and any other has no spin, even if it's magnetic. A barrier is the distance from the Fermi level to the film's band edge, extrapolated to its outermost cations along the straight line of the electrostatic potential at its middle's atoms, whose slope is the field. In a polar (001) fluorite that line is fitted with a tail from each face, which falls to 31% a plane, so its field is the one that the middle would have without the faces' distortions. The four built-in voltages that we checked against measurements were a mean of 1.3 V (about 190%) off, and two had the wrong sign. Faces of nearly the same energy can have very different barriers, and the search can miss a lower one. Between HfO₂, Hf₀.₅Zr₀.₅O₂ and ZrO₂ on one electrode, beyond the usual shift between those films, 30% of the barriers differed by over 0.25 eV (14% of their mean), and the worst by 2.5 eV, which can reverse the change on switching. So such a difference may come from the face that was found, and not from the film or electrode."], "members": [{"member": "1 O removed for each outermost cation", "note": "The film is reconstructed at the face that the polarisation points towards, which can move a barrier by several tenths of an eV. It has doubts on a band edge that may pin a lower method.", "r²SCAN+rVV10": -0.74, "PBEsol": -0.66, "LDA": -0.64, "RPBE": -0.68, "TASK": -0.85}, {"member": "1/2 O removed for each outermost cation", "note": "The film is reconstructed at the face that the polarisation points towards, which can move a barrier by several tenths of an eV.", "r²SCAN+rVV10": -0.19, "PBEsol": -0.19, "LDA": -0.19, "RPBE": -0.18, "TASK": -0.2}, {"member": "1/2 O added for each outermost cation", "note": "The film is reconstructed at the face that the polarisation points towards, which can move a barrier by several tenths of an eV. It has doubts on the k-mesh.", "r²SCAN+rVV10": 0.0, "PBEsol": 0.01, "LDA": 0.01, "RPBE": 0.01, "TASK": 0.0}, {"member": "1 O added for each outermost cation", "note": "The film is reconstructed at the face that the polarisation points towards, which can move a barrier by several tenths of an eV. It has doubts on a distorted electrode.", "r²SCAN+rVV10": -0.08, "PBEsol": -0.06, "LDA": -0.05, "RPBE": -0.07, "TASK": -0.07}], "agreement": {"margin": 0.05, "all methods": {"on_each_member's_sign": {"agree": 2, "disagree": 0, "too_close_to_tell": 2}, "on_each_pair's_order": {"agree": 6, "disagree": 0}}, "PBEsol against r²SCAN+rVV10": {"on_each_member's_sign": {"agree": 3, "disagree": 0, "too_close_to_tell": 1}, "on_each_pair's_order": {"agree": 6, "disagree": 0}, "mean_difference": 0.0275, "mean_absolute_difference_as_percent_of_the_mean_size": 10.9, "mean_absolute_difference_in_changes_between_members_as_percent_of_their_mean_size": 10.7}, "LDA against r²SCAN+rVV10": {"on_each_member's_sign": {"agree": 2, "disagree": 0, "too_close_to_tell": 2}, "on_each_pair's_order": {"agree": 6, "disagree": 0}, "mean_difference": 0.035, "mean_absolute_difference_as_percent_of_the_mean_size": 13.9, "mean_absolute_difference_in_changes_between_members_as_percent_of_their_mean_size": 13.7}, "RPBE against r²SCAN+rVV10": {"on_each_member's_sign": {"agree": 3, "disagree": 0, "too_close_to_tell": 1}, "on_each_pair's_order": {"agree": 6, "disagree": 0}, "mean_difference": 0.0225, "mean_absolute_difference_as_percent_of_the_mean_size": 8.9, "mean_absolute_difference_in_changes_between_members_as_percent_of_their_mean_size": 6.4}, "TASK against r²SCAN+rVV10": {"on_each_member's_sign": {"agree": 3, "disagree": 0, "too_close_to_tell": 1}, "on_each_pair's_order": {"agree": 6, "disagree": 0}, "mean_difference": -0.0275, "mean_absolute_difference_as_percent_of_the_mean_size": 12.9, "mean_absolute_difference_in_changes_between_members_as_percent_of_their_mean_size": 15.9}}}, {"quantity": "the energy polarised upwards less downwards, in J/m²", "methods_and_checks": ["Each is a shorted, periodic stack at 0 K, relaxed in r²SCAN+rVV10 in VASP from one domain, with interfaces that the learned potential PET-MAD proposed. The other methods are single points on that structure. The electrodes are strained onto the film, by amounts and in cells that can differ between members. An alloy is one ordered arrangement. A stack with an electrode of pure Fe, Co or Ni has collinear spin, and any other has no spin, even if it's magnetic. These energies have no measured values to be checked against. Faces of nearly the same energy can have very different barriers, and the search can miss a lower one. Between HfO₂, Hf₀.₅Zr₀.₅O₂ and ZrO₂ on one electrode, beyond the usual shift between those films, 30% of the barriers differed by over 0.25 eV (14% of their mean), and the worst by 2.5 eV, which can reverse the change on switching. So such a difference may come from the face that was found, and not from the film or electrode."], "members": [{"member": "1 O removed for each outermost cation", "note": "The film is reconstructed at the face that the polarisation points towards, which can move a barrier by several tenths of an eV. It has doubts on a band edge that may pin a lower method.", "r²SCAN+rVV10": 0.46, "PBEsol": 0.42, "LDA": 0.39, "RPBE": 0.44}, {"member": "1/2 O removed for each outermost cation", "note": "The film is reconstructed at the face that the polarisation points towards, which can move a barrier by several tenths of an eV.", "r²SCAN+rVV10": 0.14, "PBEsol": 0.11, "LDA": 0.11, "RPBE": 0.14}, {"member": "1/2 O added for each outermost cation", "note": "The film is reconstructed at the face that the polarisation points towards, which can move a barrier by several tenths of an eV. It has doubts on the k-mesh.", "r²SCAN+rVV10": -0.24, "PBEsol": -0.25, "LDA": -0.25, "RPBE": -0.3}, {"member": "1 O added for each outermost cation", "note": "The film is reconstructed at the face that the polarisation points towards, which can move a barrier by several tenths of an eV. It has doubts on a distorted electrode.", "r²SCAN+rVV10": -0.29, "PBEsol": -0.34, "LDA": -0.34, "RPBE": -0.4}], "agreement": {"margin": 0.03, "all methods": {"on_each_member's_sign": {"agree": 4, "disagree": 0}, "on_each_pair's_order": {"agree": 6, "disagree": 0}}, "PBEsol against r²SCAN+rVV10": {"on_each_member's_sign": {"agree": 4, "disagree": 0}, "on_each_pair's_order": {"agree": 6, "disagree": 0}, "mean_difference": -0.0325, "mean_absolute_difference_as_percent_of_the_mean_size": 11.5, "mean_absolute_difference_in_changes_between_members_as_percent_of_their_mean_size": 4.9}, "LDA against r²SCAN+rVV10": {"on_each_member's_sign": {"agree": 4, "disagree": 0}, "on_each_pair's_order": {"agree": 6, "disagree": 0}, "mean_difference": -0.04, "mean_absolute_difference_as_percent_of_the_mean_size": 14.2, "mean_absolute_difference_in_changes_between_members_as_percent_of_their_mean_size": 7.6}, "RPBE against r²SCAN+rVV10": {"on_each_member's_sign": {"agree": 4, "disagree": 0}, "on_each_pair's_order": {"agree": 6, "disagree": 0}, "mean_difference": -0.0475, "mean_absolute_difference_as_percent_of_the_mean_size": 16.8, "mean_absolute_difference_in_changes_between_members_as_percent_of_their_mean_size": 14.1}}}, {"quantity": "the energy of the change, with the film polarised upwards, in eV for each atom or OH added, removed or replaced, against the gases' molecules", "methods_and_checks": ["Each is a shorted, periodic stack at 0 K, relaxed in r²SCAN+rVV10 in VASP from one domain, with interfaces that the learned potential PET-MAD proposed. The other methods are single points on that structure. The electrodes are strained onto the film, by amounts and in cells that can differ between members. An alloy is one ordered arrangement. A stack with an electrode of pure Fe, Co or Ni has collinear spin, and any other has no spin, even if it's magnetic. These energies have no measured values to be checked against. Faces of nearly the same energy can have very different barriers, and the search can miss a lower one. Between HfO₂, Hf₀.₅Zr₀.₅O₂ and ZrO₂ on one electrode, beyond the usual shift between those films, 30% of the barriers differed by over 0.25 eV (14% of their mean), and the worst by 2.5 eV, which can reverse the change on switching. So such a difference may come from the face that was found, and not from the film or electrode."], "members": [{"member": "1 O removed for each outermost cation", "note": "The film is reconstructed at the face that the polarisation points towards, which can move a barrier by several tenths of an eV. It has doubts on a band edge that may pin a lower method.", "r²SCAN+rVV10": 4.3, "PBEsol": 3.95, "LDA": 4.41, "RPBE": 3.4}, {"member": "1/2 O removed for each outermost cation", "note": "The film is reconstructed at the face that the polarisation points towards, which can move a barrier by several tenths of an eV.", "r²SCAN+rVV10": 4.14, "PBEsol": 3.8, "LDA": 4.25, "RPBE": 3.31}, {"member": "1/2 O added for each outermost cation", "note": "The film is reconstructed at the face that the polarisation points towards, which can move a barrier by several tenths of an eV. It has doubts on the k-mesh.", "r²SCAN+rVV10": -4.06, "PBEsol": -3.73, "LDA": -4.2, "RPBE": -3.27}, {"member": "1 O added for each outermost cation", "note": "The film is reconstructed at the face that the polarisation points towards, which can move a barrier by several tenths of an eV. It has doubts on a distorted electrode.", "r²SCAN+rVV10": -3.87, "PBEsol": -3.58, "LDA": -4.07, "RPBE": -3.06}], "agreement": {"margin": 0.05, "all methods": {"on_each_member's_sign": {"agree": 4, "disagree": 0}, "on_each_pair's_order": {"agree": 6, "disagree": 0}}, "PBEsol against r²SCAN+rVV10": {"on_each_member's_sign": {"agree": 4, "disagree": 0}, "on_each_pair's_order": {"agree": 6, "disagree": 0}, "mean_difference": -0.0175, "mean_absolute_difference_as_percent_of_the_mean_size": 8.0, "mean_absolute_difference_in_changes_between_members_as_percent_of_their_mean_size": 8.1}, "LDA against r²SCAN+rVV10": {"on_each_member's_sign": {"agree": 4, "disagree": 0}, "on_each_pair's_order": {"agree": 6, "disagree": 0}, "mean_difference": -0.03, "mean_absolute_difference_as_percent_of_the_mean_size": 3.4, "mean_absolute_difference_in_changes_between_members_as_percent_of_their_mean_size": 3.6}, "RPBE against r²SCAN+rVV10": {"on_each_member's_sign": {"agree": 4, "disagree": 0}, "on_each_pair's_order": {"agree": 6, "disagree": 0}, "mean_difference": -0.0325, "mean_absolute_difference_as_percent_of_the_mean_size": 20.3, "mean_absolute_difference_in_changes_between_members_as_percent_of_their_mean_size": 20.4}}}, {"quantity": "the energy of the change, with the film polarised downwards, in eV for each atom or OH added, removed or replaced, against the gases' molecules", "methods_and_checks": ["Each is a shorted, periodic stack at 0 K, relaxed in r²SCAN+rVV10 in VASP from one domain, with interfaces that the learned potential PET-MAD proposed. The other methods are single points on that structure. The electrodes are strained onto the film, by amounts and in cells that can differ between members. An alloy is one ordered arrangement. A stack with an electrode of pure Fe, Co or Ni has collinear spin, and any other has no spin, even if it's magnetic. These energies have no measured values to be checked against. Faces of nearly the same energy can have very different barriers, and the search can miss a lower one. Between HfO₂, Hf₀.₅Zr₀.₅O₂ and ZrO₂ on one electrode, beyond the usual shift between those films, 30% of the barriers differed by over 0.25 eV (14% of their mean), and the worst by 2.5 eV, which can reverse the change on switching. So such a difference may come from the face that was found, and not from the film or electrode."], "members": [{"member": "1 O removed for each outermost cation", "note": "The film is reconstructed at the face that the polarisation points towards, which can move a barrier by several tenths of an eV. It has doubts on a band edge that may pin a lower method.", "r²SCAN+rVV10": 3.92, "PBEsol": 3.6, "LDA": 4.09, "RPBE": 3.04}, {"member": "1/2 O removed for each outermost cation", "note": "The film is reconstructed at the face that the polarisation points towards, which can move a barrier by several tenths of an eV.", "r²SCAN+rVV10": 3.91, "PBEsol": 3.61, "LDA": 4.07, "RPBE": 3.08}, {"member": "1/2 O added for each outermost cation", "note": "The film is reconstructed at the face that the polarisation points towards, which can move a barrier by several tenths of an eV. It has doubts on the k-mesh.", "r²SCAN+rVV10": -3.66, "PBEsol": -3.32, "LDA": -3.79, "RPBE": -2.77}, {"member": "1 O added for each outermost cation", "note": "The film is reconstructed at the face that the polarisation points towards, which can move a barrier by several tenths of an eV. It has doubts on a distorted electrode.", "r²SCAN+rVV10": -3.63, "PBEsol": -3.3, "LDA": -3.79, "RPBE": -2.72}], "agreement": {"margin": 0.05, "all methods": {"on_each_member's_sign": {"agree": 4, "disagree": 0}, "on_each_pair's_order": {"agree": 4, "disagree": 0, "too_close_to_tell": 2}}, "PBEsol against r²SCAN+rVV10": {"on_each_member's_sign": {"agree": 4, "disagree": 0}, "on_each_pair's_order": {"agree": 4, "disagree": 0, "too_close_to_tell": 2}, "mean_difference": 0.0125, "mean_absolute_difference_as_percent_of_the_mean_size": 8.5, "mean_absolute_difference_in_changes_between_members_as_percent_of_their_mean_size": 8.6}, "LDA against r²SCAN+rVV10": {"on_each_member's_sign": {"agree": 4, "disagree": 0}, "on_each_pair's_order": {"agree": 4, "disagree": 0, "too_close_to_tell": 2}, "mean_difference": 0.01, "mean_absolute_difference_as_percent_of_the_mean_size": 4.1, "mean_absolute_difference_in_changes_between_members_as_percent_of_their_mean_size": 4.2}, "RPBE against r²SCAN+rVV10": {"on_each_member's_sign": {"agree": 4, "disagree": 0}, "on_each_pair's_order": {"agree": 4, "disagree": 0, "too_close_to_tell": 2}, "mean_difference": 0.0225, "mean_absolute_difference_as_percent_of_the_mean_size": 23.2, "mean_absolute_difference_in_changes_between_members_as_percent_of_their_mean_size": 23.4}}}]}